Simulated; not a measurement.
{"material": "amorphous In₈₀Si₂₀ oxide", "family": "amorphous oxide semiconductors", "design": {"base": "In", "second": "Si", "second_percent": 20, "third": null, "third_percent": 0, "fourth": null, "fourth_percent": 0}, "nominal_atomic_percent": {"In": 30.77, "O": 61.54, "Si": 7.69}, "method": "One cell of this glass, which learned potentials quenched from the melt and DFT then relaxed. One cell's values scatter about the glass's. Springs kept the hot anions from pairing. So fast a quench leaves more disorder than a real glass has, and the composition may really crystallise or unmix. VASP then calculated the cells in r²SCAN+rVV10 at one k-point, without spin. A cell counts as relaxed if no force is over 0.15 eV/Å. A learned potential proposes how the ions follow a strain or a field, and directions in which it slides are pinned. That can leave one cell's modulus a fifth too high. The moduli are Voigt's averages, an upper bound. Neighbours are counted within 1.32 times the cation's usual distance to its three nearest anions, and their means are over the cations. The mean bond length averages each kind of bond's median. The formation energy is from the elements' crystals and molecules, whose runs had their own cutoff and k-meshes, with no correction. The electrons' responses are plain r²SCAN's. The spectrum is of independent electrons on a finer mesh, with the empty bands raised by HSE06's shift. Tauc's line is fitted where α is 30,000 to 200,000 per cm, and no gap is given where it ends well below the cells' lowest transitions. The index is at 633 nm, from ε∞ in a finite field, with that spectrum's dispersion.", "check_against_measurements": {"summary": "Against measurements on dense films and bulk glasses of oxides and oxynitrides, this method's mean error, and its root-mean-square error in a change, were: density 1% low and 5% (45 cases); Young's modulus 18% low and 21% (29 cases); index 1% high and 3% (34 cases); dielectric constant κ 3% low and 37% (76 cases); Tauc gap 13% low and 23% (31 cases, and 1 with no value). Over amorphous materials of all sorts, they were 1% high and 2% for 50 bond lengths, and 1% high and 13% for 53 coordination numbers. No formation energy or thermal conductivity was compared.", "properties": {"density": {"bar": "met", "least_change_taken_as_resolved": "12%"}, "Young's modulus": {"bar": "missed, with an error in a change of 21% (23% among films), against a bar of 11% and 64% for predicting no change", "least_change_taken_as_resolved": "26%"}, "refractive index": {"bar": "missed, with an error in a change of 4.1% among films, against a bar of 3.5% and 19% for predicting no change", "least_change_taken_as_resolved": "7%"}, "dielectric constant κ": {"bar": "missed, with an error in a change of 37% (45% among films), against a bar of 15% and 90% for predicting no change", "least_change_taken_as_resolved": "57%"}, "mean bond length": {"bar": "missed, with an error in a change of 2.7% among films, against a bar of 2% and 22% for predicting no change", "least_change_taken_as_resolved": "4%"}, "mean coordination number": {"bar": "missed, with an error in a change of 13% (15% among films), against a bar of 10% and 69% for predicting no change", "least_change_taken_as_resolved": "17%"}}}, "atoms_in_the_cell": {"In": 30, "O": 61, "Si": 8}, "density_g_per_cm3": 5.967, "youngs_modulus_gpa": 98.317, "mean_coordination": 5.263, "mean_bond_length_angstrom": 2.076, "formation_energy_ev_per_atom": -2.055, "bulk_modulus_gpa": 97.415, "shear_modulus_gpa": 36.912, "failures": [], "structure_from_the_learned_potential": {"cubic_cell_side_angstrom": 10.91, "positions_angstrom": {"In": [[5.301, 0.807, 4.435], [0.689, 5.174, 8.83], [8.123, 1.169, 9.829], [1.264, 1.536, 9.842], [9.483, 7.315, 0.321], [7.748, 4.723, 9.029], [8.563, 10.561, 5.424], [10.593, 8.148, 5.455], [10.534, 9.985, 8.639], [5.778, 2.882, 7.085], [5.909, 3.095, 1.396], [2.794, 1.971, 2.166], [10.776, 1.847, 4.418], [2.561, 2.988, 6.638], [3.926, 5.318, 3.379], [9.944, 2.607, 7.442], [3.89, 7.65, 8.531], [6.03, 6.881, 6.268], [4.56, 1.126, 10.112], [8.139, 8.153, 8.381], [1.395, 4.873, 0.972], [8.754, 4.298, 1.509], [1.578, 8.21, 2.589], [5.943, 10.249, 7.698], [0.625, 5.088, 4.129], [6.829, 10.128, 1.078], [6.162, 6.41, 0.454], [8.698, 5.295, 6.079], [8.102, 7.529, 3.314], [4.797, 8.624, 3.317]], "O": [[4.845, 7.828, 1.233], [4.001, 3.837, 8.083], [1.296, 6.756, 5.428], [1.751, 1.047, 3.76], [7.524, 8.106, 1.278], [1.431, 9.403, 7.895], [10.737, 0.669, 1.914], [2.075, 0.28, 6.154], [3.961, 7.215, 6.407], [2.865, 1.153, 0.327], [4.605, 3.291, 10.573], [6.201, 7.174, 4.188], [8.857, 10.506, 0.435], [7.938, 2.752, 8.364], [6.511, 1.259, 0.333], [4.973, 9.978, 10.745], [4.862, 5.844, 9.633], [7.76, 10.221, 8.788], [1.038, 3.123, 8.209], [9.956, 8.139, 9.418], [0.87, 2.77, 0.617], [4.219, 2.068, 5.899], [10.459, 3.225, 2.722], [6.106, 10.198, 2.998], [2.985, 8.205, 10.238], [9.788, 6.27, 4.607], [10.155, 1.162, 8.986], [2.976, 9.457, 1.706], [10.099, 0.979, 6.158], [4.74, 2.059, 2.795], [5.714, 1.264, 8.432], [10.671, 8.822, 1.526], [3.74, 10.239, 4.361], [6.693, 4.875, 7.017], [9.603, 9.281, 6.877], [3.28, 7.258, 3.566], [9.701, 4.794, 7.871], [8.075, 7.19, 6.516], [2.743, 0.886, 8.544], [8.993, 3.464, 5.198], [2.402, 4.018, 2.643], [3.158, 4.933, 5.402], [9.183, 2.467, 0.543], [5.975, 8.095, 8.029], [5.339, 5.076, 1.964], [10.647, 5.453, 10.691], [7.753, 6.624, 9.857], [7.489, 3.41, 2.928], [2.192, 6.144, 7.774], [6.534, 10.451, 5.741], [9.035, 6.18, 2.017], [3.939, 9.692, 7.593], [0.815, 3.452, 5.422], [9.195, 9.045, 4.133], [1.179, 9.395, 4.335], [8.717, 1.231, 3.873], [7.173, 4.398, 0.153], [0.919, 6.257, 2.426], [6.686, 2.279, 5.208], [0.511, 10.524, 10.561], [2.463, 4.782, 10.121]], "Si": [[10.493, 2.199, 1.431], [2.206, 10.629, 4.635], [2.644, 6.28, 6.201], [10.408, 10.301, 0.889], [3.871, 8.909, 0.458], [3.993, 4.448, 9.604], [7.941, 2.614, 4.269], [2.548, 10.495, 7.578]]}}, "structure_relaxed_by_dft": {"cubic_cell_side_angstrom": 10.894, "positions_angstrom": {"In": [[5.3, 0.801, 4.428], [0.677, 5.167, 8.824], [8.113, 1.181, 9.814], [1.256, 1.536, 9.825], [9.48, 7.303, 0.322], [7.736, 4.725, 9.0], [8.545, 10.551, 5.421], [10.576, 8.136, 5.453], [10.512, 9.968, 8.633], [5.774, 2.875, 7.071], [5.91, 3.098, 1.399], [2.799, 1.964, 2.162], [10.769, 1.825, 4.407], [2.557, 2.976, 6.628], [3.934, 5.298, 3.394], [9.936, 2.611, 7.417], [3.872, 7.638, 8.526], [6.01, 6.875, 6.264], [4.551, 1.13, 10.095], [8.127, 8.138, 8.375], [1.405, 4.862, 0.978], [8.768, 4.305, 1.462], [1.58, 8.193, 2.587], [5.934, 10.229, 7.705], [0.594, 5.069, 4.114], [6.817, 10.113, 1.066], [6.16, 6.405, 0.46], [8.669, 5.291, 6.059], [8.086, 7.532, 3.308], [4.792, 8.603, 3.314]], "O": [[4.825, 7.818, 1.226], [4.001, 3.823, 8.075], [1.28, 6.728, 5.421], [1.756, 1.032, 3.745], [7.506, 8.1, 1.266], [1.424, 9.389, 7.874], [10.728, 0.666, 1.922], [2.075, 0.292, 6.143], [3.947, 7.219, 6.391], [2.857, 1.148, 0.323], [4.59, 3.289, 10.571], [6.188, 7.155, 4.183], [8.847, 10.488, 0.441], [7.928, 2.751, 8.337], [6.5, 1.258, 0.334], [4.954, 9.958, 10.707], [4.853, 5.845, 9.625], [7.75, 10.205, 8.8], [1.039, 3.125, 8.197], [9.968, 8.102, 9.395], [0.873, 2.77, 0.614], [4.214, 2.057, 5.887], [10.45, 3.224, 2.721], [6.103, 10.181, 2.994], [2.95, 8.188, 10.229], [9.761, 6.264, 4.594], [10.139, 1.166, 8.967], [2.963, 9.465, 1.708], [10.086, 0.97, 6.151], [4.747, 2.047, 2.788], [5.71, 1.265, 8.419], [10.658, 8.799, 1.533], [3.745, 10.206, 4.371], [6.673, 4.87, 6.999], [9.576, 9.263, 6.876], [3.27, 7.237, 3.553], [9.687, 4.802, 7.85], [8.056, 7.185, 6.506], [2.737, 0.897, 8.525], [8.991, 3.456, 5.194], [2.409, 4.006, 2.648], [3.17, 4.918, 5.407], [9.175, 2.451, 0.535], [5.961, 8.078, 8.033], [5.332, 5.076, 1.962], [10.605, 5.41, 10.694], [7.748, 6.618, 9.845], [7.504, 3.424, 2.907], [2.186, 6.14, 7.767], [6.52, 10.439, 5.747], [8.999, 6.179, 2.015], [3.934, 9.679, 7.591], [0.82, 3.433, 5.409], [9.183, 9.041, 4.131], [1.18, 9.369, 4.343], [8.707, 1.226, 3.859], [7.162, 4.38, 0.133], [0.906, 6.246, 2.416], [6.672, 2.295, 5.182], [0.516, 10.505, 10.549], [2.454, 4.784, 10.103]], "Si": [[10.485, 2.194, 1.43], [2.208, 10.606, 4.63], [2.639, 6.269, 6.19], [10.397, 10.28, 0.897], [3.848, 8.903, 0.457], [3.987, 4.445, 9.592], [7.937, 2.618, 4.249], [2.543, 10.485, 7.564]]}}, "run_times": ["melt and quench on the learned potential PET-MAD-S 1.6 (with VASP's single points, to correct its pressure), 6 runs (96 to 99 atoms): 1,707 to 5,304 s each on 16 vCPUs (AMD EPYC, Intel Xeon).", "r²SCAN+rVV10 relaxation in VASP, 6 runs (96 to 99 atoms): 393 to 3,413 s each on 16 vCPUs (AMD EPYC, Intel Xeon).", "r²SCAN response to a field in VASP, 4 runs (96 to 99 atoms): 1,328 to 3,580 s each on 16 vCPUs (AMD EPYC, Intel Xeon).", "r²SCAN+rVV10 force constants in VASP, 4 runs (96 to 99 atoms): 710 to 802 s each on 16 vCPUs (AMD EPYC, Intel Xeon).", "r²SCAN+rVV10 elastic constants in VASP, 6 runs (96 to 99 atoms): 1,048 to 3,161 s each on 16 vCPUs (AMD EPYC, Intel Xeon).", "HSE06 levels in VASP, 4 runs (96 to 99 atoms): 152 to 312 s each on 16 vCPUs (AMD EPYC, Intel Xeon).", "r²SCAN optical spectrum in VASP, 4 runs (96 to 99 atoms): 1,233 to 2,129 s each on 16 vCPUs (AMD EPYC)."]}